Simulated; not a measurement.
{"formula": "YSn3Se6", "space_group": "P2_1/m", "property": "electric field gradients and quadrupole couplings", "method": {"name": "r²SCAN+rVV10", "program": "dft", "known_error": "In our tests on 74 crystals, 83 quadrupole couplings of various elements lay typically 10% from the measured ones, and within 25% four times in five, though small ones can be far off."}, "notes": ["The gradients are for atoms at rest. Vzz is the tensor's principal value of largest size. A site's number counts its element's sites in the structure's order.", "Spin–orbit coupling is left out, which can move the gradients at and beside Sn. In our tests it moved some heavy elements' by next to nothing, and Bi's in Bi₂Se₃ by over half."], "caution": "Some of these results are doubtful; see the notes after them.", "structure": {"cell": {"a": 11.86, "b": 3.981, "c": 11.993, "beta": 113.32}, "sites": [["Y", "2e", 0.2071, 0.25, 0.0549], ["Sn", "2e", 0.3528, 0.25, 0.4757], ["Sn", "2e", 0.6216, 0.25, 0.161], ["Sn", "2e", 0.9494, 0.25, 0.7105], ["Se", "2e", 0.1193, 0.25, 0.4634], ["Se", "2e", 0.2175, 0.25, 0.7987], ["Se", "2e", 0.5588, 0.25, 0.3503], ["Se", "2e", 0.5951, 0.25, 0.9309], ["Se", "2e", 0.7446, 0.25, 0.7523], ["Se", "2e", 0.9732, 0.25, 0.0975]], "relaxed_in": "r²SCAN+rVV10", "starting_structure": "a calculated one from the Alexandria database"}, "values": {"sites": {"Y": {"Vzz_1e21_V_per_m2": 1.32, "asymmetry": 0.08}, "Sn1": {"Vzz_1e21_V_per_m2": -8.66, "asymmetry": 0.06}, "Sn2": {"Vzz_1e21_V_per_m2": -10.5, "asymmetry": 0.64}, "Sn3": {"Vzz_1e21_V_per_m2": -2.09, "asymmetry": 0.6}, "Se1": {"Vzz_1e21_V_per_m2": -5.29, "asymmetry": 0.49, "Vzz_axis": "at 50° to its shortest bond (to Sn)"}, "Se2": {"Vzz_1e21_V_per_m2": -23.8, "asymmetry": 0.32, "Vzz_axis": "at 90° to its shortest bond (to Sn)"}, "Se3": {"Vzz_1e21_V_per_m2": 27.7, "asymmetry": 0.43, "Vzz_axis": "towards a neighbouring Sn"}, "Se4": {"Vzz_1e21_V_per_m2": 17.5, "asymmetry": 0.37, "Vzz_axis": "along c (towards a neighbouring Sn)"}, "Se5": {"Vzz_1e21_V_per_m2": 16.5, "asymmetry": 0.43, "Vzz_axis": "at 14° to its shortest bond (to Sn)"}, "Se6": {"Vzz_1e21_V_per_m2": -10.2, "asymmetry": 0.58, "Vzz_axis": "at 82° to its shortest bond (to Sn)"}}}, "ground_state": {"method": "r²SCAN+rVV10", "program": "dft", "energy_above_hull_meV_per_atom": 70, "magnetic_order": "none"}, "notes_on_the_results": {"notes": ["By Löwdin's projections, Se2's p orbital along the axis of Vzz holds 1.71 electrons, and the two across it 1.39 each on average; Se3's p orbital along the axis of Vzz holds 1.27 electrons, and the two across it 1.59 each on average; Se4's p orbital along the axis of Vzz holds 1.36 electrons, and the two across it 1.60 each on average. These counts move charge from anions to cations, so they compare only between sites with like neighbours, and to about 0.03 electron. In our tests such counts followed large changes of a gradient, but not always those of about 10%.", "At Y, Sn1, Sn2 and Sn3, a coarser mesh of k-points may change the gradient by up to a quarter, or by 0.04 × 10²¹ V/m² where it is small.", "The remaining notes are on the crystal's structure and ground state.", "The crystal's relaxation moved far from the starting structure."]}, "run_times": {"this_property": ["r²SCAN+rVV10 single point with electric field gradients, 2 runs (20 atoms): 32 s (168 k-points) and 2.2 min (390 k-points) on 16 vCPUs (Intel Xeon).", "r²SCAN+rVV10 single point (20 atoms, 168 k-points): 64 s on 16 vCPUs (Intel Xeon).", "Together these used 61 vCPU-minutes."]}}